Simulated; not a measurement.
{"formula": "TiTa14Ru", "space_group": "Cmmm", "property": "relaxed structure and formation energy", "method": {"name": "r²SCAN", "program": "dft", "known_error": "On alloys and other crystals with few anions or none in our tests, it missed measured formation enthalpies by 0.05 eV per atom and volumes by 1.5% on average. Its competing phases and elements may have used any of our builds. Put on one zero, their energies agreed within 0.13 meV per atom in nine of ten, but about one magnetic run in fifty ended in another state."}, "notes": ["A learned potential took the relaxation's first steps, and DFT finished it. No distortion of lower symmetry was looked for, except any that an order of spins or orbitals brings, so the crystal may be unstable against one.", "The values with spin–orbit coupling rest on a further run, with no atom moved and the spins started along c. All the others leave it out.", "The hull is built from a list of measured and predicted phases of these elements, in the same method. Most of those were relaxed by a learned potential and then loosely by DFT, which in a few left the potential's cell as it was.", "In our tests the cohesive energies of 22 transition metals missed by 0.4 eV per atom on average, and a compound carries its elements' errors in proportion.", "The states at the Fermi level are averaged over about 0.1 eV.", "A label such as Ta1 counts that element's sites, in the structure's order.", "The formation energy is relative to ω-Ti (lower in r²SCAN than its usual form), bcc Ta and hcp Ru.", "Our list of phases has no other structure of this formula, so none was compared.", "r²SCAN can give a metal moments that are too large, or that the real one lacks, and can choose the wrong order."], "caution": "Some of these results are doubtful; see the notes after them.", "structure": {"cell": {"a": 6.58, "b": 9.281, "c": 9.237}, "sites": [["Ti", "2a", 0, 0, 0], ["Ta", "2c", 0.5, 0, 0.5], ["Ta", "2d", 0, 0, 0.5], ["Ta", "4e", 0.25, 0.25, 0], ["Ta", "4f", 0.25, 0.25, 0.5], ["Ta", "8n", 0, 0.2448, 0.2486], ["Ta", "8o", 0.2559, 0, 0.2425], ["Ru", "2b", 0.5, 0, 0]], "relaxed_in": "r²SCAN", "before_relaxation": {"source": "a calculated one from the Alexandria database", "space_group": "Cmmm", "cell": {"a": 6.637, "b": 9.301, "c": 9.267}, "sites": [["Ti", "2a", 0, 0, 0], ["Ta", "2c", 0.5, 0, 0.5], ["Ta", "2d", 0, 0, 0.5], ["Ta", "4e", 0.25, 0.25, 0], ["Ta", "4f", 0.25, 0.25, 0.5], ["Ta", "8n", 0, 0.2447, 0.2485], ["Ta", "8o", 0.2559, 0, 0.243], ["Ru", "2b", 0.5, 0, 0]]}}, "values": {"formation_energy_eV_per_atom": -0.064, "energy_above_hull_meV_per_atom": 49, "cohesive_energy_eV_per_atom": 7.71, "band_gap_eV": 0.0, "states_at_fermi_level_per_eV_per_atom": 1.09, "unenhanced_sommerfeld_coefficient_mJ_per_K2_per_mol_of_atoms": 2.58, "density_g_per_cm3": 15.79, "volume_Å3_per_atom": 17.63, "magnetic_order": "ferromagnetic", "kind_of_order_is_decided_in_this_method": false, "net_moment_μB_per_formula_unit": 1.03, "formation_energy_with_spin_orbit_eV_per_atom": -0.069, "band_gap_with_spin_orbit_eV": 0.0, "states_at_fermi_level_with_spin_orbit_per_eV_per_atom": 1.12, "dimensions_of_bonding": 3, "is_polar": false, "nearest_neighbours_Å": {"Ta–Ru": 2.76, "Ti–Ta": 2.8, "Ta–Ta": 2.83}, "neighbours": {"Ti": "12 Ta (4 at 2.80, 4 at 2.84 and 4 at 3.23 Å) and 2 Ru at 3.29 Å", "Ta1 and Ta4": "14 Ta (8 at 2.84 to 2.87 and 6 at 3.29 to 3.32 Å)", "Ta2": "14 Ta at 2.84 to 3.29 Å", "Ta3": "10 Ta (4 at 2.83, 4 at 3.23 and 2 at 3.29 Å), 2 Ti at 2.84 Å and 2 Ru at 2.84 Å", "Ta5": "12 Ta (8 at 2.83 to 2.86 and 4 at 3.25 to 3.32 Å), 1 Ti at 3.23 Å and 1 Ru at 3.30 Å", "Ta6": "1 Ru at 2.76 Å, 1 Ti at 2.80 Å and 12 Ta at 2.83 to 3.37 Å", "Ru": "12 Ta (4 at 2.76, 4 at 2.84 and 4 at 3.30 Å) and 2 Ti at 3.29 Å"}, "lowest_mixture_of_other_formulas": [{"formula": "Ta", "space_group": "P-42_1m", "share_of_atoms": 0.875, "formation_energy_eV_per_atom": -0.01, "lies_below_the_elements_reference": true, "structure_is_from": "the Materials Project"}, {"formula": "TiRu", "space_group": "Pm-3m", "share_of_atoms": 0.125, "formation_energy_eV_per_atom": -0.839, "structure_is_from": "the Materials Project"}], "energy_above_that_mixture_meV_per_atom": 49}, "notes_on_the_results": {"notes": ["The magnetic order is undecided, since the lowest states are too close to rank with confidence."]}, "run_times": {"relaxation_and_ground_state": ["The learned potential PET-MAD, first guess at the structure, which DFT may not use (16 atoms): 17 s on 4 vCPUs (AMD EPYC).", "r²SCAN single point, 2 runs (16 atoms): 19 s (108 k-points, light settings) and 52 s (32 k-points, spin-polarised) on 4 vCPUs (Intel Xeon).", "r²SCAN single point, 10 runs (spin-polarised): from 8 s (16 atoms, 128 k-points, light settings) to 1.9 min (32 atoms, 400 k-points) on 16 vCPUs, summing to 5.4 min.", "r²SCAN relaxation, 3 runs (spin-polarised): from 29 s (16 atoms, 144 k-points, 5 steps) to 3.5 min (32 atoms, 400 k-points, 5 steps) on 16 vCPUs (AMD EPYC), summing to 5.8 min.", "r²SCAN single point with band energies (16 atoms, 800 k-points, bands at 140 k-points, spin-polarised): 88 s on 16 vCPUs (AMD EPYC).", "r²SCAN single point with density of states (16 atoms, 108 k-points, 864-point k-mesh for the density of states, spin-polarised): 35 s on 16 vCPUs (AMD EPYC).", "r²SCAN+SOC single point with density of states (16 atoms, 108 k-points, 864-point k-mesh for the density of states): 93 s on 16 vCPUs (AMD EPYC).", "Together these used 4.0 vCPU-hours."]}}